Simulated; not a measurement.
{"series": "F, at the dangling bond that H159 leaves in a stack of Si₃N₄ on the polar faces of Al₀.₂₅Ga₀.₇₅N, and in stacks of the same bonding, by the channel's share of Al", "what_changes": "the channel's share of Al", "about": "These values are gathered from the members' own records, and the series may have further members that aren't given here. A pair of members is compared in the methods that have both. The methods disagree on it if two put it in opposite orders, each by more than any stated margin, and it's otherwise too close to tell if one is within that margin. Signs are counted likewise. A percentage is null where the mean size is within the margin. Agreement between methods doesn't show that they're right.", "quantities": [{"quantity": "the binding energy against the free atoms or radicals, in eV, with the Fermi level at mid-gap in the material that each member names", "methods_and_checks": [{"for": ["0%: a dangling bond on Ga, backed by three N, with GaN"], "about": "Plane-wave PAW DFT, with waves that fade out about a cutoff of 510 eV and end at 561, the one k-point (¼, ¼, ¼) and 0.01 eV of Gaussian smearing. The meta-GGA r²SCAN and the screened hybrid HSE06 each relaxed all the atoms, at a fixed lattice. The learned potential PET-MAD proposed the forms. Each defect is in its lowest held charge, and a group such as OH is whole unless a note says otherwise. A layer's band edges are calculated apart, in the same functional on a k-mesh, and lined up by the potential at its inner atoms. They are the bulk material's, and lack a thin layer's confinement, though a monolayer's are those of the lone sheet. A crystal's have r²SCAN's shift from spin–orbit coupling, which nothing else has, and a glass's lie in the tails of its bands. Against 10 measured activation energies of H₂'s reaction with dangling bonds and of the H's loss, with zero-point terms, HSE06 was 0.35 eV off on average (16% of their size). That missed our marks, but beat predicting no change between like cases. The others' mean misses were: HISS 0.36 eV (17%), r²SCAN 0.39 eV (18%). At the Si and Ge of a channel, its barriers counted from H₂ in the gas were on average 0.33 eV too low (21%), and its energies to free an H atom 0.48 eV too high (18%). Some of the measured barriers count from H₂ dissolved in the oxide, which could move that first error by 0.1 eV (6%) either way. Those are all in Si, SiGe, SiC or SiO₂, and no other material's, passivant's or step's energy was checked. r²SCAN's anharmonic X–H stretches were on average 2.6% from 12 measured ones, some of them on free surfaces. That failed our check, as it did no better between like cases than predicting no change. Against 10 measured levels of dangling bonds at Si and SiC under SiO₂, HSE06 was 0.58 eV off on average (28% of the gap). That failed our check, as it did no better between like cases than predicting no change. On Si its +1/0 levels were on average 0.31 eV too low (28%), and its 0/−1 levels 0.13 eV too high (12%). On SiC those of a C adatom over a second-layer C, which may not be the measured centre, were 2.01 eV too high (62%). On the hollow site, which was tried afterwards, its +1/0 level was 0.43 eV too low (13%), and its 0/−1 level 0.92 eV too high (28%). Against 46 measured levels of main-group defects in bulk crystals, placed in the middle of such stacks' channels, HSE06 gave a value for 43, and was 0.13 eV off on average (7% of the gap). That missed our marks, but beat predicting no change between like cases. Against 24 measured levels of transition metals placed likewise, HSE06 was 0.18 eV off on average (13% of the gap). That passed our check. Against 9 measured levels in insulators, which are less surely assigned, HSE06 gave a value for 7, and was 0.54 eV off on average (8% of the insulator's calculated gap), mostly too low. That missed our marks, but beat predicting no change between like cases. Against 36 measured valence offsets at insulators, HSE06 was 0.73 eV off on average (36% of their size), mostly too low. That missed our marks, but beat predicting no change between like cases. HSE06's isotropic hyperfine couplings were a median of 22% from 9 measured ones. That missed our marks, but beat predicting no change between like cases. For Si₃N₄ on the polar faces of GaN, the HSE06 barrier for holes from amorphous Si₃N₄ into GaN, at its (0001) face, is 0.10 eV (23%) over the median of 4 laboratories' measurements, which span 1.6 eV. For Si₃N₄ on the polar faces of GaN, the HSE06 barrier for holes from GaN into amorphous Si₃N₄, at its (000-1) face, is 0.51 eV (11% of the latter layer's calculated gap) under the median of 2 laboratories' measurements. At the nitride's K centre (a dangling bond on Si with three N behind it), HSE06 had the neutral's spin on that Si, as measured, at 6 of 6 sites, and the measured negative U at 2 of 6 sites (with no value at 1). The mean of its two levels was 1.22 eV too low (27% of the gap). This is no independent check. "}, {"for": ["25%: a dangling bond on Al, backed by three N, with Al₀.₂₅Ga₀.₇₅N"], "about": "Plane-wave PAW DFT, with waves that fade out about a cutoff of 510 eV and end at 561, the one k-point (¼, ¼, ¼) and 0.01 eV of Gaussian smearing. The meta-GGA r²SCAN and the screened hybrid HSE06 each relaxed all the atoms, at a fixed lattice. The learned potential PET-MAD proposed the forms. Each defect is in its lowest held charge, and a group such as OH is whole unless a note says otherwise. A layer's band edges are calculated apart, in the same functional on a k-mesh, and lined up by the potential at its inner atoms. They are the bulk material's, and lack a thin layer's confinement, though a monolayer's are those of the lone sheet. A crystal's have r²SCAN's shift from spin–orbit coupling, which nothing else has, and a glass's lie in the tails of its bands. Against 10 measured activation energies of H₂'s reaction with dangling bonds and of the H's loss, with zero-point terms, HSE06 was 0.35 eV off on average (16% of their size). That missed our marks, but beat predicting no change between like cases. The others' mean misses were: HISS 0.36 eV (17%), r²SCAN 0.39 eV (18%). At the Si and Ge of a channel, its barriers counted from H₂ in the gas were on average 0.33 eV too low (21%), and its energies to free an H atom 0.48 eV too high (18%). Some of the measured barriers count from H₂ dissolved in the oxide, which could move that first error by 0.1 eV (6%) either way. Those are all in Si, SiGe, SiC or SiO₂, and no other material's, passivant's or step's energy was checked. r²SCAN's anharmonic X–H stretches were on average 2.6% from 12 measured ones, some of them on free surfaces. That failed our check, as it did no better between like cases than predicting no change. Against 10 measured levels of dangling bonds at Si and SiC under SiO₂, HSE06 was 0.58 eV off on average (28% of the gap). That failed our check, as it did no better between like cases than predicting no change. On Si its +1/0 levels were on average 0.31 eV too low (28%), and its 0/−1 levels 0.13 eV too high (12%). On SiC those of a C adatom over a second-layer C, which may not be the measured centre, were 2.01 eV too high (62%). On the hollow site, which was tried afterwards, its +1/0 level was 0.43 eV too low (13%), and its 0/−1 level 0.92 eV too high (28%). Against 46 measured levels of main-group defects in bulk crystals, placed in the middle of such stacks' channels, HSE06 gave a value for 43, and was 0.13 eV off on average (7% of the gap). That missed our marks, but beat predicting no change between like cases. Against 24 measured levels of transition metals placed likewise, HSE06 was 0.18 eV off on average (13% of the gap). That passed our check. Against 9 measured levels in insulators, which are less surely assigned, HSE06 gave a value for 7, and was 0.54 eV off on average (8% of the insulator's calculated gap), mostly too low. That missed our marks, but beat predicting no change between like cases. Against 36 measured valence offsets at insulators, HSE06 was 0.73 eV off on average (36% of their size), mostly too low. That missed our marks, but beat predicting no change between like cases. HSE06's isotropic hyperfine couplings were a median of 22% from 9 measured ones. That missed our marks, but beat predicting no change between like cases. For Si₃N₄ on the polar faces of Al₀.₂₅Ga₀.₇₅N, the HSE06 barrier for holes from Al₀.₂₅Ga₀.₇₅N into amorphous Si₃N₄, at its (0001) face, is 0.83 eV (19% of the latter layer's calculated gap) under one laboratory's measurement. For Si₃N₄ on the polar faces of Al₀.₂₅Ga₀.₇₅N, the HSE06 barrier for electrons from Al₀.₂₅Ga₀.₇₅N into amorphous Si₃N₄, at its (0001) face, is 0.70 eV (94%) over one laboratory's measurement. At the nitride's K centre (a dangling bond on Si with three N behind it), HSE06 had the neutral's spin on that Si, as measured, at 6 of 6 sites, and the measured negative U at 2 of 6 sites (with no value at 1). The mean of its two levels was 1.22 eV too low (27% of the gap). This is no independent check. "}], "members": [{"member": "0%: a dangling bond on Ga, backed by three N, with GaN", "note": "At mid-gap HSE06 has the charge +1 when bare, and 0 with the passivant. The stack was built round an H atom at this site, so a larger passivant may have less room than one that was there as the insulator grew.", "HSE06": 4.65, "HISS": 4.85, "r²SCAN": 5.1}, {"member": "25%: a dangling bond on Al, backed by three N, with Al₀.₂₅Ga₀.₇₅N", "note": "At mid-gap HSE06 has the charge +1 when bare, and 0 with the passivant. The stack was built round an H atom at this site, so a larger passivant may have less room than one that was there as the insulator grew.", "HSE06": 5.39, "HISS": 5.59, "r²SCAN": 5.88}], "agreement": {"margin": 0.05, "all methods": {"on_each_member's_sign": {"agree": 2, "disagree": 0}, "on_each_pair's_order": {"agree": 1, "disagree": 0}}, "HISS against HSE06": {"on_each_member's_sign": {"agree": 2, "disagree": 0}, "on_each_pair's_order": {"agree": 1, "disagree": 0}, "mean_difference": 0.2, "mean_absolute_difference_as_percent_of_the_mean_size": 4.0, "mean_absolute_difference_in_changes_between_members_as_percent_of_their_mean_size": 0.0}, "r²SCAN against HSE06": {"on_each_member's_sign": {"agree": 2, "disagree": 0}, "on_each_pair's_order": {"agree": 1, "disagree": 0}, "mean_difference": 0.47, "mean_absolute_difference_as_percent_of_the_mean_size": 9.4, "mean_absolute_difference_in_changes_between_members_as_percent_of_their_mean_size": 5.4}}}, {"quantity": "the energy that passivation takes up, in eV, with atoms exchanged with their elements and the Fermi level at mid-gap in the material that each member names", "methods_and_checks": [{"for": ["0%: a dangling bond on Ga, backed by three N, with GaN"], "about": "Plane-wave PAW DFT, with waves that fade out about a cutoff of 510 eV and end at 561, the one k-point (¼, ¼, ¼) and 0.01 eV of Gaussian smearing. The meta-GGA r²SCAN and the screened hybrid HSE06 each relaxed all the atoms, at a fixed lattice. The learned potential PET-MAD proposed the forms. Each defect is in its lowest held charge, and a group such as OH is whole unless a note says otherwise. A layer's band edges are calculated apart, in the same functional on a k-mesh, and lined up by the potential at its inner atoms. They are the bulk material's, and lack a thin layer's confinement, though a monolayer's are those of the lone sheet. A crystal's have r²SCAN's shift from spin–orbit coupling, which nothing else has, and a glass's lie in the tails of its bands. Against 10 measured activation energies of H₂'s reaction with dangling bonds and of the H's loss, with zero-point terms, HSE06 was 0.35 eV off on average (16% of their size). That missed our marks, but beat predicting no change between like cases. The others' mean misses were: HISS 0.36 eV (17%), r²SCAN 0.39 eV (18%). At the Si and Ge of a channel, its barriers counted from H₂ in the gas were on average 0.33 eV too low (21%), and its energies to free an H atom 0.48 eV too high (18%). Some of the measured barriers count from H₂ dissolved in the oxide, which could move that first error by 0.1 eV (6%) either way. Those are all in Si, SiGe, SiC or SiO₂, and no other material's, passivant's or step's energy was checked. r²SCAN's anharmonic X–H stretches were on average 2.6% from 12 measured ones, some of them on free surfaces. That failed our check, as it did no better between like cases than predicting no change. Against 10 measured levels of dangling bonds at Si and SiC under SiO₂, HSE06 was 0.58 eV off on average (28% of the gap). That failed our check, as it did no better between like cases than predicting no change. On Si its +1/0 levels were on average 0.31 eV too low (28%), and its 0/−1 levels 0.13 eV too high (12%). On SiC those of a C adatom over a second-layer C, which may not be the measured centre, were 2.01 eV too high (62%). On the hollow site, which was tried afterwards, its +1/0 level was 0.43 eV too low (13%), and its 0/−1 level 0.92 eV too high (28%). Against 46 measured levels of main-group defects in bulk crystals, placed in the middle of such stacks' channels, HSE06 gave a value for 43, and was 0.13 eV off on average (7% of the gap). That missed our marks, but beat predicting no change between like cases. Against 24 measured levels of transition metals placed likewise, HSE06 was 0.18 eV off on average (13% of the gap). That passed our check. Against 9 measured levels in insulators, which are less surely assigned, HSE06 gave a value for 7, and was 0.54 eV off on average (8% of the insulator's calculated gap), mostly too low. That missed our marks, but beat predicting no change between like cases. Against 36 measured valence offsets at insulators, HSE06 was 0.73 eV off on average (36% of their size), mostly too low. That missed our marks, but beat predicting no change between like cases. HSE06's isotropic hyperfine couplings were a median of 22% from 9 measured ones. That missed our marks, but beat predicting no change between like cases. For Si₃N₄ on the polar faces of GaN, the HSE06 barrier for holes from amorphous Si₃N₄ into GaN, at its (0001) face, is 0.10 eV (23%) over the median of 4 laboratories' measurements, which span 1.6 eV. For Si₃N₄ on the polar faces of GaN, the HSE06 barrier for holes from GaN into amorphous Si₃N₄, at its (000-1) face, is 0.51 eV (11% of the latter layer's calculated gap) under the median of 2 laboratories' measurements. At the nitride's K centre (a dangling bond on Si with three N behind it), HSE06 had the neutral's spin on that Si, as measured, at 6 of 6 sites, and the measured negative U at 2 of 6 sites (with no value at 1). The mean of its two levels was 1.22 eV too low (27% of the gap). This is no independent check. "}, {"for": ["25%: a dangling bond on Al, backed by three N, with Al₀.₂₅Ga₀.₇₅N"], "about": "Plane-wave PAW DFT, with waves that fade out about a cutoff of 510 eV and end at 561, the one k-point (¼, ¼, ¼) and 0.01 eV of Gaussian smearing. The meta-GGA r²SCAN and the screened hybrid HSE06 each relaxed all the atoms, at a fixed lattice. The learned potential PET-MAD proposed the forms. Each defect is in its lowest held charge, and a group such as OH is whole unless a note says otherwise. A layer's band edges are calculated apart, in the same functional on a k-mesh, and lined up by the potential at its inner atoms. They are the bulk material's, and lack a thin layer's confinement, though a monolayer's are those of the lone sheet. A crystal's have r²SCAN's shift from spin–orbit coupling, which nothing else has, and a glass's lie in the tails of its bands. Against 10 measured activation energies of H₂'s reaction with dangling bonds and of the H's loss, with zero-point terms, HSE06 was 0.35 eV off on average (16% of their size). That missed our marks, but beat predicting no change between like cases. The others' mean misses were: HISS 0.36 eV (17%), r²SCAN 0.39 eV (18%). At the Si and Ge of a channel, its barriers counted from H₂ in the gas were on average 0.33 eV too low (21%), and its energies to free an H atom 0.48 eV too high (18%). Some of the measured barriers count from H₂ dissolved in the oxide, which could move that first error by 0.1 eV (6%) either way. Those are all in Si, SiGe, SiC or SiO₂, and no other material's, passivant's or step's energy was checked. r²SCAN's anharmonic X–H stretches were on average 2.6% from 12 measured ones, some of them on free surfaces. That failed our check, as it did no better between like cases than predicting no change. Against 10 measured levels of dangling bonds at Si and SiC under SiO₂, HSE06 was 0.58 eV off on average (28% of the gap). That failed our check, as it did no better between like cases than predicting no change. On Si its +1/0 levels were on average 0.31 eV too low (28%), and its 0/−1 levels 0.13 eV too high (12%). On SiC those of a C adatom over a second-layer C, which may not be the measured centre, were 2.01 eV too high (62%). On the hollow site, which was tried afterwards, its +1/0 level was 0.43 eV too low (13%), and its 0/−1 level 0.92 eV too high (28%). Against 46 measured levels of main-group defects in bulk crystals, placed in the middle of such stacks' channels, HSE06 gave a value for 43, and was 0.13 eV off on average (7% of the gap). That missed our marks, but beat predicting no change between like cases. Against 24 measured levels of transition metals placed likewise, HSE06 was 0.18 eV off on average (13% of the gap). That passed our check. Against 9 measured levels in insulators, which are less surely assigned, HSE06 gave a value for 7, and was 0.54 eV off on average (8% of the insulator's calculated gap), mostly too low. That missed our marks, but beat predicting no change between like cases. Against 36 measured valence offsets at insulators, HSE06 was 0.73 eV off on average (36% of their size), mostly too low. That missed our marks, but beat predicting no change between like cases. HSE06's isotropic hyperfine couplings were a median of 22% from 9 measured ones. That missed our marks, but beat predicting no change between like cases. For Si₃N₄ on the polar faces of Al₀.₂₅Ga₀.₇₅N, the HSE06 barrier for holes from Al₀.₂₅Ga₀.₇₅N into amorphous Si₃N₄, at its (0001) face, is 0.83 eV (19% of the latter layer's calculated gap) under one laboratory's measurement. For Si₃N₄ on the polar faces of Al₀.₂₅Ga₀.₇₅N, the HSE06 barrier for electrons from Al₀.₂₅Ga₀.₇₅N into amorphous Si₃N₄, at its (0001) face, is 0.70 eV (94%) over one laboratory's measurement. At the nitride's K centre (a dangling bond on Si with three N behind it), HSE06 had the neutral's spin on that Si, as measured, at 6 of 6 sites, and the measured negative U at 2 of 6 sites (with no value at 1). The mean of its two levels was 1.22 eV too low (27% of the gap). This is no independent check. "}], "members": [{"member": "0%: a dangling bond on Ga, backed by three N, with GaN", "note": "At mid-gap HSE06 has the charge +1 when bare, and 0 with the passivant. The stack was built round an H atom at this site, so a larger passivant may have less room than one that was there as the insulator grew.", "HSE06": -3.87, "HISS": -4.2, "r²SCAN": -4.25}, {"member": "25%: a dangling bond on Al, backed by three N, with Al₀.₂₅Ga₀.₇₅N", "note": "At mid-gap HSE06 has the charge +1 when bare, and 0 with the passivant. The stack was built round an H atom at this site, so a larger passivant may have less room than one that was there as the insulator grew.", "HSE06": -4.62, "HISS": -4.94, "r²SCAN": -5.02}], "agreement": {"margin": 0.05, "all methods": {"on_each_member's_sign": {"agree": 2, "disagree": 0}, "on_each_pair's_order": {"agree": 1, "disagree": 0}}, "HISS against HSE06": {"on_each_member's_sign": {"agree": 2, "disagree": 0}, "on_each_pair's_order": {"agree": 1, "disagree": 0}, "mean_difference": -0.325, "mean_absolute_difference_as_percent_of_the_mean_size": 7.7, "mean_absolute_difference_in_changes_between_members_as_percent_of_their_mean_size": 1.3}, "r²SCAN against HSE06": {"on_each_member's_sign": {"agree": 2, "disagree": 0}, "on_each_pair's_order": {"agree": 1, "disagree": 0}, "mean_difference": -0.39, "mean_absolute_difference_as_percent_of_the_mean_size": 9.2, "mean_absolute_difference_in_changes_between_members_as_percent_of_their_mean_size": 2.7}}}]}